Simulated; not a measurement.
{"formula": "V6InSn", "space_group": "Pm-3", "property": "magnetic moments under pressure", "method": {"name": "r²SCAN, from cells of slightly less and more volume with the shape and atoms relaxed, at 0 K", "program": "dft", "known_error": "In our tests of r²SCAN on three strongly magnetic metals, the net moment's fall with pressure was within 12% of the measured one in two of them, but three times too small in YFe₂, and in 29 crystals whose d ln m/d ln V was 1 or more, another meta-GGA found no magnetic order in half, and typically differed by a factor of two in the rest."}, "notes": ["r²SCAN can give V, Cr or Mn moments that are too large, or that the real metal lacks, and may then make it far too soft. In one test, on ten metals in which a third or more of the atoms were of those elements and had at least 1 μB, three bulk moduli were 24 to 43% below the measured ones, and the rest within 18%.", "The values leave out spin–orbit coupling.", "The remaining notes are on the crystal's structure and ground state.", "r²SCAN can give a metal moments that are too large, or that the real one lacks, and can choose the wrong order.", "r²SCAN's large moments on V made several metals' volumes over 5% too large in our tests."], "caution": "The crystal's structure or ground state is in some doubt; see the notes after the results.", "structure": {"cell": {"a": 5.036}, "sites": [["V", "6f", 0.2506, 0, 0.5], ["In", "1a", 0, 0, 0], ["Sn", "1b", 0.5, 0.5, 0.5]], "relaxed_in": "r²SCAN", "starting_structure": "a guess, made by putting other elements into a known structure and scaling its cell"}, "values": {"log_moment_slope_with_log_volume": 2.06, "hydrostatic_bulk_modulus_GPa": 113}, "ground_state": {"method": "r²SCAN", "program": "dft", "energy_above_hull_meV_per_atom": 26, "magnetic_order": "antiferromagnetic"}, "notes_on_the_results": {"notes": ["With 2% less and more volume (steps of 0.02 in ln V), and the shape and atoms relaxed, in the same magnetic order, the pressure changes by +2.38 and −2.16 GPa, which is a bulk modulus of 113 GPa.", "The integral of the spin density's size, which is 1.44 μB per atom, changes by −4.18% when squeezed and by +4.04% when stretched, so d ln m/d ln V is 2.06.", "The remaining notes are on the crystal's structure and ground state.", "In its magnetic order, a distortion strains the crystal by up to 0.7% and shifts atoms by up to 0.04 Å, which is averaged out in the structure that is given."]}, "run_times": {"this_property": ["r²SCAN relaxation in a fixed cell, 5 runs (8 atoms, 686 k-points, spin-polarised): from 18 s (1 step) to 56 s (4 steps) on 16 vCPUs, summing to 3.5 min."]}}